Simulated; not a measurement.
{"material": "amorphous Hf₀.₇B₀.₃O₁.₈₅ on GaP", "family": "amorphous insulators on silicon, germanium and other cubic channels", "design": {"channel": "GaP", "host": "Hf", "guest": "B", "share": 0.3, "nitrogen": 0}, "what": "one periodic stack of amorphous Hf₀.₇B₀.₃O₁.₈₅ and GaP(001), with two interfaces", "formula": "Ga48Hf28B12O86P40", "method": "A stack is periodic, with two abrupt interfaces on GaP(001), and has no native oxide, interlayer, hydrogen or fixed charge. Both of the channel's faces end in Ga. The insulator has just enough extra anions to take the electrons of the faces' cut bonds. The insulator was melted and quenched between the faces by the learned potential PET-MAD, with every mass set to 25 u, under restraints that keep the channel whole, its back bonds free of anions, the anions apart and the film unpolarised. Then r²SCAN relaxed it for up to about eight steps at one k-point, with the channel's inner planes held, and lined up the two sides by the potentials at their atoms. The insulator's edges are medians over 6 cells of the glass alone, which PET-MAD quenched and r²SCAN relaxed. They are from PBE0 with 1/ε∞ of exact exchange, in one snapshot of PET-MAD's zero-point and 300 K vibrations. The channel's edges are HSE06's at r²SCAN's lattice, with the valence edge raised as spin–orbit coupling raises r²SCAN's. The code is our DFT code, but for the channel's lattice and spin–orbit shift and the glass's ε∞, which are VASP's.", "check_against_measurements": {"summary": "This method failed its check, against internal photoemission from one group on 12 channels and photoemission from seven groups on silicon. Between channels, a change in the insulator's conduction edge over the channel's valence edge was 0.68 eV off (root mean square), where 0.5 was allowed and predicting no change gives 0.70. A change of insulator was 0.69 eV off for electrons, against 0.64, and 0.87 for holes, against 0.92. Without silica, both were about twice as far off as predicting no change. Against internal photoemission, the conduction edges of insulators other than silica lay 0.5 eV too low on silicon, on average, and 0.5 eV too high on germanium. Barriers for holes were 0.7 eV too high on average, and Al₂O₃'s and HfO₂'s on silicon 0.9 to 2.3 eV too high. Nine of the alloy channels weren't compared, SiGe among them. The channel's gap, which the barrier for electrons subtracts, is unchecked, as are the density, the permittivity and the bonds.", "properties": {}}, "caveats": ["The potential feels no long-range field, and it sets where the ions near the interface end up, and so the interface's dipole. Melting eight pairs again in r²SCAN moved their mean barriers by up to 0.7 eV, and the standard errors leave that out.", "A stack has a gap if r²SCAN gives it over 0.3 eV at its one k-point. The others are averaged in, and the mean is unsound if they are the majority.", "By our own rule, a cell is partly crystallised if its cations' strongest Bragg peak is over half a perfect crystal's. Glassy ones have 0.15 to 0.4 of it, and some lie between.", "The hybrid's gaps of these glasses can miss those of real films by about 2 eV either way. Silica's is 9.9 eV against a measured 8.9 (Afanas'ev and Stesmans, 2000)."], "this_stack": {"electron_barrier_ev": 1.56, "hole_barrier_ev": 3.014, "r2scan_gap_at_one_k_point_ev": 2.295}, "mean_of_all_stacks": {"electron_barrier_ev": 1.856, "hole_barrier_ev": 2.72, "percent_with_a_gap": 100.0}, "partly_crystallised": false, "strongest_bragg_peak_of_the_cations": 0.259, "mean_atom_of_the_channel_faces": {"bonds_to_insulator_anions": 2.062, "bonds_to_insulator_cations": 0.0, "bonds_along_the_face": 0.0, "share_with_under_four_bonds": 0.0}, "largest_force_left_ev_angstrom": 0.323, "quench_ps": 13.8, "structure_from_learned_potential": {"lattice_angstrom": [[10.9, 0.0, 0.0], [0.0, 10.9, 0.0], [0.0, 0.0, 30.556]], "sites_fractional": [["Ga", 0.0124, 0.0023, 0.4415], ["Ga", 0.2326, 0.2131, 0.4472], ["Ga", 0.0381, 0.53, 0.4463], ["Ga", 0.249, 0.7601, 0.4429], ["Ga", 0.4697, 0.9763, 0.4437], ["Ga", 0.8084, 0.2963, 0.4456], ["Ga", 0.5159, 0.4997, 0.4532], ["Ga", 0.7847, 0.7873, 0.4461], ["P", 0.1409, 0.377, 0.4049], ["P", 0.3735, 0.1214, 0.3986], ["P", 0.1278, 0.8761, 0.3964], ["P", 0.3864, 0.6259, 0.4064], ["P", 0.6396, 0.38, 0.4055], ["P", 0.8847, 0.1349, 0.4014], ["P", 0.6263, 0.8736, 0.4032], ["P", 0.8867, 0.6348, 0.4038], ["Ga", 0.0088, 0.2587, 0.3571], ["Ga", 0.2519, 0.0018, 0.3541], ["Ga", 0.0014, 0.7515, 0.355], ["Ga", 0.2607, 0.5029, 0.359], ["Ga", 0.5063, 0.2527, 0.3589], ["Ga", 0.7499, 0.0058, 0.3586], ["Ga", 0.5043, 0.7482, 0.358], ["Ga", 0.7563, 0.5071, 0.3586], ["P", 0.125, 0.125, 0.3121], ["P", 0.375, 0.375, 0.3121], ["P", 0.125, 0.625, 0.3121], ["P", 0.375, 0.875, 0.3121], ["P", 0.625, 0.125, 0.3121], ["P", 0.875, 0.375, 0.3121], ["P", 0.625, 0.625, 0.3121], ["P", 0.875, 0.875, 0.3121], ["Ga", 0.0, 0.0, 0.2675], ["Ga", 0.25, 0.25, 0.2675], ["Ga", 0.0, 0.5, 0.2675], ["Ga", 0.25, 0.75, 0.2675], ["Ga", 0.5, 0.0, 0.2675], ["Ga", 0.75, 0.25, 0.2675], ["Ga", 0.5, 0.5, 0.2675], ["Ga", 0.75, 0.75, 0.2675], ["P", 0.125, 0.375, 0.2229], ["P", 0.375, 0.125, 0.2229], ["P", 0.125, 0.875, 0.2229], ["P", 0.375, 0.625, 0.2229], ["P", 0.625, 0.375, 0.2229], ["P", 0.875, 0.125, 0.2229], ["P", 0.625, 0.875, 0.2229], ["P", 0.875, 0.625, 0.2229], ["Ga", 0.0, 0.25, 0.1784], ["Ga", 0.25, 0.0, 0.1784], ["Ga", 0.0, 0.75, 0.1784], ["Ga", 0.25, 0.5, 0.1784], ["Ga", 0.5, 0.25, 0.1784], ["Ga", 0.75, 0.0, 0.1784], ["Ga", 0.5, 0.75, 0.1784], ["Ga", 0.75, 0.5, 0.1784], ["P", 0.125, 0.125, 0.1338], ["P", 0.375, 0.375, 0.1338], ["P", 0.125, 0.625, 0.1338], ["P", 0.375, 0.875, 0.1338], ["P", 0.625, 0.125, 0.1338], ["P", 0.875, 0.375, 0.1338], ["P", 0.625, 0.625, 0.1338], ["P", 0.875, 0.875, 0.1338], ["Ga", 0.9977, 0.0027, 0.0894], ["Ga", 0.255, 0.2427, 0.0878], ["Ga", 0.0037, 0.4913, 0.0871], ["Ga", 0.2552, 0.7453, 0.0902], ["Ga", 0.5017, 0.9992, 0.0866], ["Ga", 0.7455, 0.2553, 0.0879], ["Ga", 0.4961, 0.5034, 0.0881], ["Ga", 0.7561, 0.7481, 0.0899], ["P", 0.1261, 0.3536, 0.0408], ["P", 0.3712, 0.1181, 0.0375], ["P", 0.1276, 0.8711, 0.0491], ["P", 0.3692, 0.6272, 0.0415], ["P", 0.61, 0.3701, 0.0455], ["P", 0.8731, 0.1269, 0.0432], ["P", 0.6379, 0.8756, 0.0453], ["P", 0.8788, 0.6205, 0.0431], ["Ga", 0.016, 0.2093, 0.9931], ["Ga", 0.2284, 0.9933, 0.9983], ["Ga", 0.0004, 0.7586, 0.0036], ["Ga", 0.2533, 0.476, 0.9974], ["Ga", 0.4822, 0.243, 0.9868], ["Ga", 0.768, 0.9884, 0.9968], ["Ga", 0.5216, 0.7467, 0.0005], ["Ga", 0.7253, 0.5093, 0.0061], ["O", 0.2054, 0.6259, 0.8643], ["Hf", 0.6818, 0.4727, 0.8601], ["Hf", 0.9109, 0.8616, 0.5377], ["O", 0.9588, 0.9958, 0.5874], ["B", 0.8505, 0.7073, 0.878], ["O", 0.2793, 0.8421, 0.5686], ["O", 0.6998, 0.613, 0.5606], ["O", 0.3991, 0.0434, 0.5651], ["O", 0.3365, 0.1863, 0.7377], ["O", 0.6292, 0.1373, 0.593], ["O", 0.0876, 0.0647, 0.969], ["O", 0.1802, 0.9465, 0.806], ["O", 0.7668, 0.7423, 0.5045], ["B", 0.8392, 0.8915, 0.7783], ["B", 0.16, 0.98, 0.8503], ["O", 0.6441, 0.1857, 0.9778], ["Hf", 0.9627, 0.3258, 0.5316], ["O", 0.2712, 0.5448, 0.5421], ["Hf", 0.7551, 0.2566, 0.9354], ["Hf", 0.2101, 0.3172, 0.7266], ["O", 0.7573, 0.1868, 0.8715], ["Hf", 0.9744, 0.4639, 0.9249], ["O", 0.9693, 0.2154, 0.5903], ["O", 0.8041, 0.7694, 0.7779], ["O", 0.136, 0.3775, 0.5268], ["O", 0.2912, 0.3593, 0.5826], ["O", 0.8592, 0.8318, 0.8837], ["Hf", 0.2289, 0.4545, 0.8463], ["O", 0.896, 0.9051, 0.47], ["O", 0.9553, 0.2633, 0.9369], ["B", 0.0274, 0.0993, 0.5828], ["B", 0.1863, 0.565, 0.7448], ["B", 0.5037, 0.4687, 0.6433], ["O", 0.5693, 0.0613, 0.4797], ["O", 0.3727, 0.4249, 0.8867], ["O", 0.6217, 0.5885, 0.4865], ["O", 0.6214, 0.9015, 0.6335], ["O", 0.0829, 0.7786, 0.9489], ["O", 0.2006, 0.5067, 0.7051], ["Hf", 0.2269, 0.466, 0.636], ["Hf", 0.4695, 0.2716, 0.8664], ["B", 0.4193, 0.2794, 0.5028], ["O", 0.5303, 0.8723, 0.9597], ["O", 0.9859, 0.6902, 0.5518], ["O", 0.8162, 0.4286, 0.9626], ["Hf", 0.4285, 0.8966, 0.6087], ["Hf", 0.7722, 0.0026, 0.8683], ["B", 0.2378, 0.4261, 0.5479], ["O", 0.1988, 0.0941, 0.859], ["O", 0.8116, 0.6013, 0.6475], ["O", 0.1834, 0.9732, 0.7122], ["O", 0.8067, 0.044, 0.9384], ["O", 0.4494, 0.1645, 0.9256], ["O", 0.1258, 0.0957, 0.4731], ["O", 0.376, 0.8573, 0.6688], ["O", 0.774, 0.9721, 0.8035], ["Hf", 0.452, 0.208, 0.6001], ["Hf", 0.6576, 0.1352, 0.526], ["O", 0.8387, 0.1188, 0.6569], ["O", 0.3232, 0.2923, 0.8233], ["Hf", 0.9543, 0.5772, 0.6042], ["O", 0.6082, 0.3663, 0.9113], ["O", 0.5171, 0.3498, 0.6333], ["O", 0.7757, 0.6579, 0.8425], ["O", 0.3975, 0.3947, 0.9749], ["Hf", 0.3595, 0.0066, 0.7031], ["O", 0.9568, 0.0598, 0.8728], ["Hf", 0.9463, 0.2397, 0.8576], ["Hf", 0.1129, 0.8622, 0.7534], ["Hf", 0.921, 0.2788, 0.6567], ["B", 0.0084, 0.2382, 0.7633], ["O", 0.3968, 0.5277, 0.6476], ["O", 0.6032, 0.6048, 0.9774], ["O", 0.9441, 0.9187, 0.7564], ["O", 0.8465, 0.3942, 0.8759], ["O", 0.6139, 0.5411, 0.6497], ["O", 0.508, 0.2626, 0.5349], ["Hf", 0.1727, 0.7033, 0.546], ["Hf", 0.4478, 0.9771, 0.9193], ["O", 0.3563, 0.6566, 0.9419], ["O", 0.3258, 0.1935, 0.4987], ["O", 0.8176, 0.8161, 0.598], ["O", 0.1554, 0.6844, 0.7503], ["O", 0.2264, 0.2982, 0.6651], ["O", 0.0968, 0.8783, 0.5211], ["Hf", 0.2345, 0.7564, 0.9089], ["O", 0.1191, 0.8929, 0.8788], ["O", 0.8912, 0.4517, 0.5648], ["O", 0.0786, 0.3764, 0.8705], ["O", 0.4081, 0.964, 0.7677], ["O", 0.9186, 0.2464, 0.7931], ["O", 0.7625, 0.9945, 0.5443], ["O", 0.5994, 0.9486, 0.8757], ["O", 0.0284, 0.4303, 0.6373], ["Hf", 0.4781, 0.5276, 0.9324], ["O", 0.5049, 0.7472, 0.5862], ["O", 0.9308, 0.4045, 0.4704], ["O", 0.1411, 0.6537, 0.4754], ["O", 0.3748, 0.8568, 0.8694], ["O", 0.5712, 0.5941, 0.883], ["O", 0.4163, 0.378, 0.476], ["O", 0.4517, 0.0942, 0.8374], ["B", 0.6918, 0.6431, 0.5175], ["O", 0.6025, 0.7613, 0.8079], ["Hf", 0.4932, 0.903, 0.823], ["Hf", 0.2458, 0.0006, 0.5271], ["B", 0.7215, 0.732, 0.8088], ["O", 0.3366, 0.8929, 0.4731], ["O", 0.1251, 0.503, 0.9568], ["Hf", 0.2962, 0.12, 0.8002], ["O", 0.8005, 0.2371, 0.5043], ["O", 0.0087, 0.2802, 0.7195], ["O", 0.1426, 0.1002, 0.5678], ["O", 0.4194, 0.0893, 0.6486], ["O", 0.5822, 0.3643, 0.8258], ["O", 0.1383, 0.6212, 0.6088], ["O", 0.8907, 0.8719, 0.9808], ["B", 0.7359, 0.501, 0.6545], ["Hf", 0.99, 0.9433, 0.9287], ["O", 0.7762, 0.3868, 0.6618], ["Hf", 0.6637, 0.7182, 0.6122], ["Hf", 0.763, 0.0052, 0.6126], ["O", 0.202, 0.477, 0.7782], ["O", 0.289, 0.924, 0.9473], ["O", 0.1257, 0.2062, 0.7761], ["O", 0.9068, 0.6247, 0.9034]]}, "structure_after_r2scan": {"lattice_angstrom": [[10.9, 0.0, 0.0], [0.0, 10.9, 0.0], [0.0, 0.0, 30.556]], "sites_fractional": [["Ga", 0.0056, 0.999, 0.4417], ["Ga", 0.2233, 0.2127, 0.4469], ["Ga", 0.0332, 0.5272, 0.4475], ["Ga", 0.248, 0.7569, 0.4454], ["Ga", 0.4605, 0.9758, 0.4439], ["Ga", 0.8009, 0.2926, 0.4447], ["Ga", 0.5092, 0.4971, 0.4535], ["Ga", 0.7732, 0.7876, 0.4457], ["P", 0.1366, 0.3772, 0.405], ["P", 0.3665, 0.1213, 0.3985], ["P", 0.1246, 0.8713, 0.398], ["P", 0.3836, 0.6253, 0.4066], ["P", 0.6342, 0.3788, 0.4057], ["P", 0.8811, 0.1333, 0.4011], ["P", 0.6187, 0.8748, 0.4026], ["P", 0.8826, 0.6358, 0.4052], ["Ga", 0.0063, 0.2572, 0.357], ["Ga", 0.2483, 0.9981, 0.3544], ["Ga", 0.999, 0.7494, 0.3552], ["Ga", 0.2585, 0.502, 0.3589], ["Ga", 0.503, 0.2504, 0.3589], ["Ga", 0.7475, 0.0037, 0.3583], ["Ga", 0.5013, 0.747, 0.3574], ["Ga", 0.7542, 0.5052, 0.3589], ["P", 0.125, 0.125, 0.3121], ["P", 0.375, 0.375, 0.3121], ["P", 0.125, 0.625, 0.3121], ["P", 0.375, 0.875, 0.3121], ["P", 0.625, 0.125, 0.3121], ["P", 0.875, 0.375, 0.3121], ["P", 0.625, 0.625, 0.3121], ["P", 0.875, 0.875, 0.3121], ["Ga", 0.0, 0.0, 0.2675], ["Ga", 0.25, 0.25, 0.2675], ["Ga", 0.0, 0.5, 0.2675], ["Ga", 0.25, 0.75, 0.2675], ["Ga", 0.5, 0.0, 0.2675], ["Ga", 0.75, 0.25, 0.2675], ["Ga", 0.5, 0.5, 0.2675], ["Ga", 0.75, 0.75, 0.2675], ["P", 0.125, 0.375, 0.2229], ["P", 0.375, 0.125, 0.2229], ["P", 0.125, 0.875, 0.2229], ["P", 0.375, 0.625, 0.2229], ["P", 0.625, 0.375, 0.2229], ["P", 0.875, 0.125, 0.2229], ["P", 0.625, 0.875, 0.2229], ["P", 0.875, 0.625, 0.2229], ["Ga", 0.0, 0.25, 0.1784], ["Ga", 0.25, 0.0, 0.1784], ["Ga", 0.0, 0.75, 0.1784], ["Ga", 0.25, 0.5, 0.1784], ["Ga", 0.5, 0.25, 0.1784], ["Ga", 0.75, 0.0, 0.1784], ["Ga", 0.5, 0.75, 0.1784], ["Ga", 0.75, 0.5, 0.1784], ["P", 0.125, 0.125, 0.1338], ["P", 0.375, 0.375, 0.1338], ["P", 0.125, 0.625, 0.1338], ["P", 0.375, 0.875, 0.1338], ["P", 0.625, 0.125, 0.1338], ["P", 0.875, 0.375, 0.1338], ["P", 0.625, 0.625, 0.1338], ["P", 0.875, 0.875, 0.1338], ["Ga", 0.9941, 0.0055, 0.0893], ["Ga", 0.2515, 0.2457, 0.088], ["Ga", 0.0007, 0.4931, 0.0872], ["Ga", 0.252, 0.7483, 0.0902], ["Ga", 0.4977, 0.0018, 0.0872], ["Ga", 0.7423, 0.2574, 0.088], ["Ga", 0.492, 0.5062, 0.0881], ["Ga", 0.7534, 0.7502, 0.09], ["P", 0.1204, 0.3558, 0.0409], ["P", 0.3663, 0.1211, 0.0381], ["P", 0.1207, 0.8714, 0.0492], ["P", 0.3651, 0.6307, 0.0409], ["P", 0.6039, 0.3712, 0.0452], ["P", 0.8665, 0.1289, 0.043], ["P", 0.6317, 0.877, 0.0461], ["P", 0.8728, 0.621, 0.0432], ["Ga", 0.0087, 0.2136, 0.9932], ["Ga", 0.2191, 0.9979, 0.9999], ["Ga", 0.9918, 0.7604, 0.0033], ["Ga", 0.2437, 0.482, 0.9973], ["Ga", 0.475, 0.2494, 0.9874], ["Ga", 0.7563, 0.9915, 0.9972], ["Ga", 0.5176, 0.7508, 0.9996], ["Ga", 0.7169, 0.5129, 0.0061], ["O", 0.1938, 0.643, 0.8631], ["Hf", 0.6693, 0.4654, 0.8601], ["Hf", 0.8903, 0.8692, 0.5371], ["O", 0.9353, 0.0103, 0.5851], ["B", 0.8292, 0.7117, 0.8789], ["O", 0.2608, 0.8436, 0.5693], ["O", 0.6921, 0.6241, 0.5637], ["O", 0.3903, 0.0405, 0.5634], ["O", 0.2982, 0.2066, 0.7338], ["O", 0.6179, 0.1427, 0.5931], ["O", 0.0783, 0.0672, 0.9699], ["O", 0.1408, 0.9767, 0.8083], ["O", 0.742, 0.7482, 0.5039], ["B", 0.814, 0.8942, 0.7777], ["B", 0.1132, 0.0167, 0.8523], ["O", 0.6325, 0.1811, 0.9762], ["Hf", 0.9423, 0.3321, 0.5313], ["O", 0.2035, 0.521, 0.5666], ["Hf", 0.7462, 0.2596, 0.9358], ["Hf", 0.1708, 0.3395, 0.7234], ["O", 0.756, 0.1897, 0.8734], ["Hf", 0.9616, 0.4726, 0.9255], ["O", 0.9638, 0.2283, 0.5899], ["O", 0.7753, 0.7736, 0.7782], ["O", 0.1224, 0.3588, 0.5243], ["O", 0.2875, 0.3231, 0.5766], ["O", 0.8403, 0.836, 0.8846], ["Hf", 0.2131, 0.4709, 0.8457], ["O", 0.8829, 0.9068, 0.4698], ["O", 0.9501, 0.2647, 0.936], ["B", 0.0136, 0.1085, 0.5827], ["B", 0.1577, 0.5856, 0.746], ["B", 0.4659, 0.4641, 0.6453], ["O", 0.5637, 0.0627, 0.4779], ["O", 0.353, 0.4334, 0.8875], ["O", 0.6052, 0.5795, 0.4925], ["O", 0.6051, 0.9066, 0.6333], ["O", 0.0703, 0.7855, 0.9475], ["O", 0.1597, 0.5344, 0.7047], ["Hf", 0.171, 0.5065, 0.6357], ["Hf", 0.4437, 0.2786, 0.8675], ["B", 0.4084, 0.2803, 0.5019], ["O", 0.5322, 0.8765, 0.9584], ["O", 0.9589, 0.6944, 0.5433], ["O", 0.8088, 0.4274, 0.9643], ["Hf", 0.4056, 0.8993, 0.6094], ["Hf", 0.7574, 0.0074, 0.868], ["B", 0.2097, 0.3964, 0.5539], ["O", 0.1383, 0.142, 0.8548], ["O", 0.7693, 0.6073, 0.6494], ["O", 0.1542, 0.9874, 0.7119], ["O", 0.7986, 0.0452, 0.9386], ["O", 0.431, 0.1722, 0.9267], ["O", 0.1199, 0.0913, 0.4731], ["O", 0.3531, 0.8663, 0.6708], ["O", 0.7564, 0.9783, 0.8034], ["Hf", 0.4306, 0.213, 0.5974], ["Hf", 0.6442, 0.1356, 0.5257], ["O", 0.8277, 0.1362, 0.6547], ["O", 0.3023, 0.3104, 0.8213], ["Hf", 0.9031, 0.6097, 0.5998], ["O", 0.5961, 0.3673, 0.9123], ["O", 0.4862, 0.3452, 0.6369], ["O", 0.7537, 0.6653, 0.8438], ["O", 0.3882, 0.4009, 0.9747], ["Hf", 0.33, 0.0197, 0.7018], ["O", 0.9432, 0.0517, 0.8702], ["Hf", 0.9501, 0.2403, 0.8614], ["Hf", 0.0884, 0.8816, 0.7554], ["Hf", 0.9092, 0.2988, 0.6562], ["B", 0.9756, 0.2626, 0.7653], ["O", 0.3538, 0.5156, 0.6486], ["O", 0.5961, 0.6074, 0.9762], ["O", 0.9163, 0.9195, 0.7536], ["O", 0.8362, 0.3969, 0.8781], ["O", 0.5745, 0.5392, 0.6514], ["O", 0.4999, 0.2636, 0.5329], ["Hf", 0.1433, 0.7105, 0.5482], ["Hf", 0.44, 0.9844, 0.9219], ["O", 0.3469, 0.6665, 0.9404], ["O", 0.3192, 0.1902, 0.4971], ["O", 0.8103, 0.8093, 0.6004], ["O", 0.1352, 0.7055, 0.7542], ["O", 0.144, 0.324, 0.6616], ["O", 0.0793, 0.8823, 0.523], ["Hf", 0.2252, 0.7703, 0.9088], ["O", 0.1197, 0.9264, 0.8836], ["O", 0.8765, 0.4656, 0.5608], ["O", 0.0665, 0.3958, 0.8716], ["O", 0.3738, 0.9827, 0.7674], ["O", 0.8962, 0.2619, 0.7984], ["O", 0.7378, 0.9884, 0.546], ["O", 0.577, 0.9789, 0.873], ["O", 0.9814, 0.4684, 0.6352], ["Hf", 0.4659, 0.5342, 0.9323], ["O", 0.4791, 0.7439, 0.5906], ["O", 0.9211, 0.4031, 0.4686], ["O", 0.1474, 0.6464, 0.4805], ["O", 0.3621, 0.8683, 0.8711], ["O", 0.5556, 0.5879, 0.8806], ["O", 0.402, 0.3808, 0.4758], ["O", 0.4077, 0.1068, 0.8382], ["B", 0.6764, 0.6465, 0.5194], ["O", 0.5793, 0.7792, 0.8121], ["Hf", 0.4664, 0.9233, 0.823], ["Hf", 0.2328, 0.0045, 0.5268], ["B", 0.6961, 0.7414, 0.8114], ["O", 0.3294, 0.892, 0.4745], ["O", 0.1124, 0.5118, 0.9583], ["Hf", 0.2621, 0.144, 0.7973], ["O", 0.7897, 0.2342, 0.5041], ["O", 0.9663, 0.3097, 0.7227], ["O", 0.1306, 0.0973, 0.5699], ["O", 0.3868, 0.0952, 0.6463], ["O", 0.5652, 0.3565, 0.8274], ["O", 0.0853, 0.6678, 0.613], ["O", 0.8797, 0.8739, 0.9825], ["B", 0.6991, 0.5017, 0.6549], ["Hf", 0.9754, 0.9478, 0.9305], ["O", 0.7487, 0.3903, 0.6602], ["Hf", 0.6402, 0.7255, 0.6156], ["Hf", 0.7464, 0.0169, 0.6136], ["O", 0.178, 0.4936, 0.7772], ["O", 0.2858, 0.926, 0.9507], ["O", 0.0967, 0.2295, 0.7729], ["O", 0.8869, 0.6297, 0.9043]]}, "definitions": "The barrier for holes is the channel's valence edge less the insulator's, and that for electrons is the insulator's conduction edge less the channel's. By our own rule, the glass's valence edge passes over one filled level for every 20 anions, which in oxides usually puts it 0.2 to 0.7 eV under the highest, and with nitrogen can put it further. Its conduction edge passes over up to as many empty levels that are spread over fewer than ten atoms.", "run_times": ["r²SCAN and HSE06 on the channel's crystal in our DFT code (8 atoms): 15 s on 16 vCPUs (AMD EPYC).", "melt, quench and vibrations of the glass with PET-MAD, 6 runs (114 atoms): 2,538 to 2,713 s each on 4 vCPUs (AMD EPYC).", "r²SCAN relaxation of the glass in our DFT code, 6 runs (114 atoms): 170 to 969 s each on 16 vCPUs (AMD EPYC, Intel Xeon).", "levels of the glass in our DFT code, once with HSE06 and twice with dielectric-dependent PBE0, 6 runs (114 atoms): 505 to 909 s each on 16 vCPUs (AMD EPYC, Intel Xeon).", "melt and quench of the insulator on the channel with PET-MAD, 10 runs (214 atoms): 488 to 1,560 s each on 16 vCPUs (AMD EPYC, Intel Xeon).", "r²SCAN relaxation of the stack in our DFT code, 10 runs (214 atoms): 179 to 693 s each on 16 vCPUs (AMD EPYC, Intel Xeon)."]}